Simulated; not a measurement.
{"formula": "BaP2S6", "space_group": "C2/c", "property": "Bader charges", "method": {"name": "r²SCAN+rVV10, with Bader's analysis of the density", "program": "our DFT code", "known_error": "In our tests on over 100 crystals, our DFT code's and VASP's mean charges of an element differed by 0.01 e in the median, and by about 0.3 e at most, in perchlorates, where our DFT code's match a calculation with all the electrons."}, "notes": ["Sites are numbered by element in the order of the structure's list, and are given only where an element's atoms differ by 0.05 e or more.", "A Bader charge is not an oxidation state: in a salt it's usually smaller, and in an alloy it also counts how the atoms share the space.", "Our own script averages the atoms' charges, and gives any maximum of the density on a bond between two like atoms of a non-metal or metalloid to those atoms.", "The remaining notes are on the crystal's structure and ground state.", "The gap in r²SCAN+rVV10 is typically 20 to 30% too narrow, by our tests."], "values": {"mean_charges_e": {"Ba": 1.57, "P": 1.69, "S": -0.83}, "charges_of_unlike_sites_e": {"S1": -0.96, "S2": -0.96, "S3": -0.55}, "mean_basin_volumes_Å3": {"Ba": 28.9, "P": 10.2, "S": 29.9}}, "structure": {"cell": {"a": 12.05, "b": 13.77, "c": 5.678, "beta": 99.83}, "sites": [["Ba", "4e", 0, 0.1369, 0.25], ["P", "8f", 0.2044, 0.4257, 0.1773], ["S", "8f", 0.1262, 0.0804, 0.7825], ["S", "8f", 0.1239, 0.3123, 0.0284], ["S", "8f", 0.1455, 0.4405, 0.506]], "relaxed_in": "r²SCAN+rVV10", "starting_structure": "a calculated one from the Alexandria database"}, "ground_state": {"method": "r²SCAN+rVV10", "program": "our DFT code", "energy_above_hull_meV_per_atom": 82, "magnetic_order": "none"}, "run_times": {"this_property": ["Our DFT code, r²SCAN+rVV10 single point with Bader charges (18 atoms, 90 k-points): 20 s on 16 vCPUs (AMD EPYC)."]}}